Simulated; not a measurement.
{"formula": "LaSc2Pt4Al", "space_group": "R-3m", "property": "Bader charges", "method": {"name": "r²SCAN, with Bader's analysis of the density", "program": "our DFT code", "known_error": "In our tests on over 100 crystals, our DFT code's and VASP's mean charges of an element differed by 0.01 e in the median, and by about 0.3 e at most, in perchlorates, where our DFT code's match a calculation with all the electrons."}, "notes": ["Sites are numbered by element in the order of the structure's list, and are given only where an element's atoms differ by 0.05 e or more.", "A Bader charge is not an oxidation state: in a salt it's usually smaller, and in an alloy it also counts how the atoms share the space.", "Our own script averages the atoms' charges, and gives any maximum of the density on a bond between two like atoms of a non-metal or metalloid to those atoms.", "Electrons between the atoms, as in an electride, count as an atom's unless the density has a maximum there.", "The values leave out spin–orbit coupling."], "caution": "The crystal's structure or ground state is in some doubt; see the notes after the results.", "structure": {"cell": {"a": 4.504, "c": 26.395}, "sites": [["La", "3a", 0, 0, 0], ["Sc", "6c", 0, 0, 0.2372], ["Pt", "6c", 0, 0, 0.1352], ["Pt", "6c", 0, 0, 0.4027], ["Al", "3b", 0, 0, 0.5]], "relaxed_in": "r²SCAN", "starting_structure": "a calculated one from the Alexandria database"}, "values": {"mean_charges_e": {"La": 1.61, "Sc": 1.64, "Pt": -1.72, "Al": 1.99}, "charges_of_unlike_sites_e": {"Pt1": -1.58, "Pt2": -1.86}, "mean_basin_volumes_Å3": {"La": 22.1, "Sc": 10.2, "Pt": 26.5, "Al": 5.9}}, "ground_state": {"method": "r²SCAN", "program": "our DFT code", "energy_above_hull_meV_per_atom": 53, "magnetic_order": "none"}, "notes_on_the_results": {"notes": ["The remaining notes are on the crystal's structure and ground state.", "Spin–orbit coupling takes the ground state's density of states at the Fermi level from 0.75 to 0.49 per eV per atom. So large a change may come from a sharp peak, and is then unreliable."]}, "run_times": {"this_property": ["Our DFT code, r²SCAN single point with Bader charges (8 atoms, 722 k-points): 30 s on 4 vCPUs (AMD EPYC)."]}}